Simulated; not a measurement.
{"formula": "YPO4·2H2O", "space_group": "C2/c", "property": "one free layer's structure and bands, and the energy to peel it off the crystal", "method": {"name": "r²SCAN+rVV10, with HSE06 for the gap that is marked so", "program": "dft", "known_error": "In our tests its exfoliation energies lay within the wide scatter of measurements for three crystals and 35% under the one measurement for a fourth, the gaps of 11 monolayers were on average a fifth narrower than tunnelling spectra give on a substrate (which itself narrows them), and the ionisation energies of three dichalcogenides were within 0.15 eV of the usual values on a substrate, so that with the narrow gaps their affinities came out 0.4 to 0.6 eV too large, while wide-gap BN's ionisation energy was 1.5 eV too small. Those tests were all without HSE06."}, "notes": ["The layers touch through hydrogen atoms and may be held by hydrogen bonds, which hold none of the crystals in our tests.", "The layer's values leave out spin–orbit coupling.", "The shortest contact between the crystal's layers is H–O.", "The layer was relaxed with about 14 Å of vacuum between its images, keeping its symmetry, and wasn't tested for distortions or unstable vibrations. Its cell is converged to about 0.3% by its stress, with any steps made between relaxations in fixed cells.", "The space group and the ground state are the bulk crystal's, as are the sizes of the errors in the later notes, though their warnings about the method hold for the layer too.", "The remaining notes are on the crystal's structure and ground state.", "The gap in r²SCAN+rVV10 is typically 20 to 30% too narrow, by our tests."], "caution": "Some of these results are doubtful; see the notes after them.", "values": {"exfoliation_energy_meV_per_Å2": 50.3, "exfoliation_energy_meV_per_atom": 64, "exfoliation_energy_without_relaxing_the_layer_meV_per_Å2": 68.3, "layer_band_gap_eV": 5.7, "layer_gap_is_direct": true, "layer_valence_top_at": "Γ", "layer_conduction_bottom_at": "Γ", "layer_band_gap_hse06_eV": 6.59, "layer_ionisation_energy_eV": 6.85, "layer_electron_affinity_eV": 1.15, "layer_magnetic_order": "none", "layer_thickness_between_outermost_nuclei_Å": 6.58, "layer_strain_when_freed_percent": {"least": -3.5, "greatest": 0.7}, "layer_spacing_in_the_crystal_Å": 7.44, "shortest_contact_between_layers_Å": 1.71}, "structure": {"free_layer": {"layer_group_in_its_standard_setting": "p112/a", "cell": {"a": 5.357, "b": 6.12, "gamma": 114.85}, "columns": ["element", "x", "y", "height_Å"], "atoms": [["Y", 0.75, 0.75, -1.22], ["Y", 0.25, 0.25, 1.22], ["H", 0.0706, 0.0853, -3.289], ["H", 0.4294, 0.4147, -3.289], ["H", 0.2211, 0.5146, -2.659], ["H", 0.2789, 0.9855, -2.659], ["H", 0.7211, 0.0146, 2.659], ["H", 0.7789, 0.4854, 2.659], ["H", 0.5706, 0.5853, 3.289], ["H", 0.9294, 0.9147, 3.289], ["P", 0.75, 0.25, -1.264], ["P", 0.25, 0.75, 1.264], ["O", 0.0824, 0.9481, -2.88], ["O", 0.4176, 0.5519, -2.88], ["O", 0.5809, 0.0264, -2.107], ["O", 0.9191, 0.4736, -2.107], ["O", 0.5699, 0.3339, -0.394], ["O", 0.9301, 0.1661, -0.394], ["O", 0.0699, 0.8339, 0.394], ["O", 0.4301, 0.6661, 0.394], ["O", 0.0809, 0.5264, 2.107], ["O", 0.4191, 0.9736, 2.107], ["O", 0.5824, 0.4481, 2.88], ["O", 0.9176, 0.0519, 2.88]], "relaxed_in": "r²SCAN+rVV10"}, "bulk_crystal": {"cell": {"a": 6.136, "b": 14.89, "c": 5.551, "beta": 116.04}, "sites": [["Y", "4e", 0, 0.1697, 0.25], ["H", "8f", 0.2478, 0.0847, 0.7638], ["H", "8f", 0.2484, 0.0013, 0.5868], ["P", "4e", 0, 0.6696, 0.25], ["O", "8f", 0.0871, 0.2719, 0.5806], ["O", "8f", 0.2213, 0.0666, 0.5821], ["O", "8f", 0.2243, 0.3873, 0.922]], "relaxed_in": "r²SCAN+rVV10", "starting_structure": "a calculated one from the Materials Project"}}, "ground_state": {"method": "r²SCAN+rVV10", "program": "dft", "energy_above_hull_meV_per_atom": 10, "magnetic_order": "none"}, "notes_on_the_results": {"notes": ["The layer changes its shape when it's freed, with atoms moving by up to 0.7 Å.", "Where the edges lie is less sure than the gap, since other valleys may come close.", "In HSE06, by the DFT code, at the same positions and without spin–orbit coupling, the layer's gap is 6.59 eV, direct or nearly so. The crystal's gap in HSE06 is 7.81 eV.", "The lowest empty level lies so near the vacuum's that it may be a diffuse state, which spreads out from the layer's faces. Its depth, and so the gap and the affinity, can depend much on the functional."]}, "run_times": {"this_property": ["r²SCAN+rVV10 single point, 4 runs (24 atoms): from 14 s (4×4×4 k-mesh) to 22 s (16 k-points, cell with vacuum) on 4 vCPUs (AMD EPYC), summing to 68 s.", "r²SCAN+rVV10 single point, 4 runs (24 atoms, 4×4×4 k-mesh): 7 to 9 s each on 16 vCPUs (AMD EPYC), summing to 31 s.", "r²SCAN+rVV10 relaxation in a fixed cell, 7 runs (24 atoms): from 11 s (16 k-points, cell with vacuum, 5 steps) to 18 s (16 k-points, cell with vacuum, 13 steps) on 16 vCPUs (AMD EPYC), summing to 98 s.", "r²SCAN+rVV10 single point with band energies, 2 runs (24 atoms, 20 k-points, cell with vacuum): 11 s (bands at 27 k-points) and 15 s (bands at 56 k-points) on 16 vCPUs (AMD EPYC).", "HSE06 single point with band energies (24 atoms, 12 k-points, bands at 2 k-points, cell with vacuum): 13 s on 32 vCPUs (AMD EPYC).", "HSE06 single point with band energies (24 atoms, 24 k-points, bands at 1 k-point): 17 s on 16 vCPUs (AMD EPYC).", "Together these used 57 vCPU-minutes."]}}